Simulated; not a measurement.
{"material": "amorphous SiO₂/largely crystalline HfO₂ with an oxide layer of 75% Ta and 25% Pm", "family": "dipole layers between amorphous silica and largely crystalline hafnia", "design": {"dopant": "Pm", "codopant": "Ta", "share": 75}, "added_cations_1e14_per_cm2": {"Pm": 1.81, "Ta": 5.44}, "method": "Learned potentials made this structure. NEP89 quenched the two films, and PET-MAD relaxed them, and then, with every mass set to 25 u, melted the middle of the stack at 5000 K, held it at 3200 K for 4.5 ps, cooled it to 1400 K in 9 ps and then to 100 K, and relaxed it. r²SCAN in our DFT code at 500 eV (PAW, Γ point, dipole correction) then relaxed it for up to 12 steps, towards 0.12 eV/Å. Atoms tagged 0 stayed where the potentials put them, and those tagged 2 moved as one body. The undoped stacks' and crystalline oxides' values were calculated beforehand in our DFT code, with the same PAW files. A threshold shift is the vacuum step of a blank, which is the same stack with a layer of HfO₂, less this stack's. The learned potential is poor for open 4f shells, so it melted La in place of Pm, and only the DFT relaxation tells the two apart. There Pm is trivalent, with its 4f electrons held in the core, so their levels are left out of the gap.", "check_against_measurements": "This method missed its check: for six elements, differences between mean shifts were 0.32 V off, where 0.25 was allowed and predicting no change gives 0.44. That supports a large change's direction, and not its size. The other quantities are unchecked. No measured shift was compared for Pm.", "limits": "There is no silicon channel, gate metal or fixed charge, and the layer was put at the interface by hand. The potentials have no explicit long-range electrostatics. PET-MAD's energies favour large dipoles more than r²SCAN's do, so it probably exaggerates differences between layers. The slab's free faces can set its gap. The melt's height is fixed by an assumed volume for each oxide, which the added thickness mostly repeats.", "note": "This is one small glass. Its step scatters from glass to glass by 0.6 to 1.2 V, depending on the layer, so only the mean of many is a prediction. A state's shares are as our DFT code divides it among the atoms, and another division would give other shares.", "caution": "Some of these results are doubtful; see the notes after them.", "zero_of_the_shifts": "The blank only adds HfO₂ to HfO₂, which should shift nothing, yet its vacuum step lies 0.26 ± 0.05 V from that of the stack with no layer, for an unknown cause. So the zero of these shifts is unsure by about that much, and those from the blank were mostly more negative than the measured ones. This layer's mean shift is negative from the blank and positive from the stack with no layer, so the calculation doesn't show which way it moves a threshold.", "threshold_shift_of_all_cells_V": {"mean": -0.23, "standard_error": 0.068, "cells": 128, "mean_from_the_stack_with_no_layer": 0.035}, "r2SCAN": {"vacuum_step_hafnia_less_silica_eV": -1.089, "slab_gap_eV": 3.419, "highest_filled_state_shares": {"Si": 0.0, "O": 0.94, "Hf": 0.05, "Ta": 0.0, "Pm": 0.0}, "lowest_empty_state_shares": {"Si": 0.01, "O": 0.34, "Hf": 0.05, "Ta": 0.57, "Pm": 0.03}, "threshold_shift_V": -1.053, "largest_force_left_eV_per_angstrom": 0.092, "dopants": {"Pm": {"effective_coordination_number": 5.76, "oxygen_bond_angstrom": 2.379, "share_of_its_oxygens_on_Si": 0.31, "share_of_its_oxygens_on_Hf": 0.46}, "Ta": {"effective_coordination_number": 4.76, "oxygen_bond_angstrom": 1.927, "share_of_its_oxygens_on_Si": 0.29, "share_of_its_oxygens_on_Hf": 0.42}}, "Si_O_Si_bridges": 43, "oxygens_on_one_Si": 10, "O_O_bonds": 0}, "structure_from_the_learned_potentials": {"cell_angstrom": [10.5, 10.5, 30.0], "elements": "Si Si O O O Si O Si Si O O Si O O Si O O O O O O Si O O Si Si Si Si O O O Si O O O O Si O Si O O O O O Si O O O Si O O Si O Si O O Si O O O Si O Si O O O O O Si O Si O Hf O Hf O O O O O O O O O Hf Hf Hf Hf O O O O O O O Hf Hf Hf O O O O O Hf Hf O O O O Hf O Hf O O O Hf O Hf Hf O Hf O O Hf O O O O Hf Hf Hf O Hf O O O O O Hf O Hf O O O O O O O Ta O O O O Ta O O O Ta Ta Pm O O O Ta O O O Ta O Pm", "tags": "11010011101110000100101101000010011000100000001101111100010111110011101111111111112121212122211211222122222122221212212212121221212111212111122211111111111111111111111111", "positions_angstrom": [[0.725, 6.347, 10.859], [5.778, 7.555, 9.684], [6.332, 1.3, 5.348], [3.898, 7.912, 16.12], [5.314, 8.679, 8.556], [4.929, 1.329, 6.202], [2.188, 4.608, 14.155], [8.523, 4.496, 10.601], [0.37, 9.485, 10.87], [9.841, 3.925, 7.075], [0.508, 2.154, 11.834], [5.94, 1.07, 12.187], [8.804, 3.168, 11.487], [1.359, 10.039, 5.595], [8.41, 9.022, 7.542], [3.289, 8.158, 5.775], [5.456, 6.79, 6.571], [0.611, 7.934, 10.382], [3.045, 9.826, 7.788], [9.927, 9.384, 7.113], [4.472, 6.67, 10.188], [8.284, 3.799, 7.537], [2.511, 1.638, 10.43], [5.652, 0.225, 20.026], [10.483, 0.13, 6.24], [7.943, 0.568, 14.372], [7.74, 1.018, 6.122], [6.879, 6.454, 7.266], [4.402, 2.863, 6.282], [0.426, 1.409, 7.11], [0.282, 0.324, 9.908], [3.821, 6.833, 6.554], [3.861, 0.31, 5.512], [4.784, 4.92, 12.358], [9.815, 5.534, 10.576], [8.003, 7.577, 6.937], [0.567, 2.962, 7.501], [3.082, 6.84, 8.032], [0.897, 1.819, 10.277], [7.867, 2.301, 7.109], [8.279, 9.181, 9.134], [9.19, 0.723, 5.369], [6.716, 6.516, 8.885], [3.444, 5.372, 5.928], [4.472, 10.071, 8.561], [1.948, 3.514, 6.927], [4.319, 0.714, 12.26], [4.095, 10.141, 10.105], [2.856, 9.693, 6.157], [9.054, 1.498, 13.596], [7.212, 5.071, 11.374], [3.394, 5.827, 9.233], [6.668, 8.222, 10.89], [6.223, 4.235, 12.397], [8.104, 3.951, 9.129], [0.556, 2.949, 9.119], [3.469, 4.04, 6.877], [9.428, 6.86, 14.158], [7.447, 10.14, 6.904], [6.925, 0.247, 11.119], [2.268, 8.262, 16.046], [1.856, 9.858, 11.648], [9.744, 2.698, 12.711], [1.14, 6.299, 12.426], [3.98, 4.497, 8.382], [5.157, 0.792, 7.735], [2.017, 5.639, 10.085], [6.102, 2.66, 11.957], [3.136, 0.342, 11.19], [7.414, 4.981, 6.841], [7.814, 9.421, 10.686], [9.289, 9.418, 11.467], [7.55, 6.434, 20.518], [7.87, 4.917, 18.972], [7.42, 1.193, 20.482], [6.16, 9.368, 17.073], [0.465, 9.766, 19.577], [2.061, 9.834, 15.579], [1.729, 7.232, 14.897], [7.383, 7.643, 18.868], [2.861, 4.314, 17.302], [9.39, 1.896, 20.788], [2.35, 9.533, 24.643], [10.204, 6.814, 18.811], [2.348, 2.849, 23.118], [8.765, 1.442, 17.513], [5.847, 8.098, 23.123], [9.548, 5.071, 17.749], [4.098, 6.694, 22.637], [9.194, 7.946, 20.907], [9.349, 9.529, 24.648], [7.598, 9.216, 22.831], [2.347, 1.473, 24.59], [9.23, 5.347, 21.13], [5.874, 7.724, 21.109], [4.1, 0.183, 24.215], [9.158, 8.626, 18.93], [6.105, 4.015, 18.809], [2.348, 6.723, 24.593], [0.598, 9.216, 22.828], [0.601, 6.695, 22.636], [4.216, 7.913, 18.87], [0.598, 3.966, 22.825], [5.848, 2.85, 23.118], [7.599, 0.182, 24.216], [2.346, 4.281, 24.644], [7.597, 6.696, 22.637], [2.616, 5.344, 20.267], [4.097, 1.445, 22.634], [7.599, 5.433, 24.216], [0.601, 1.444, 22.632], [9.348, 2.848, 23.117], [0.427, 4.456, 19.217], [5.85, 4.277, 24.647], [8.396, 0.025, 19.042], [4.098, 5.433, 24.219], [7.6, 1.444, 22.633], [2.388, 9.098, 19.259], [0.599, 5.432, 24.216], [9.349, 6.72, 24.591], [0.751, 1.114, 20.469], [4.099, 3.967, 22.83], [2.373, 7.852, 20.89], [9.348, 8.098, 23.122], [1.72, 8.208, 17.559], [4.102, 9.219, 22.826], [9.348, 1.468, 24.586], [5.652, 5.32, 20.289], [2.35, 8.099, 23.121], [4.188, 6.692, 20.58], [0.599, 0.183, 24.214], [8.167, 5.712, 16.232], [2.27, 3.711, 19.137], [4.277, 2.745, 18.953], [5.848, 9.527, 24.652], [10.312, 0.301, 16.941], [9.349, 4.279, 24.645], [2.28, 2.623, 20.951], [4.215, 1.434, 20.545], [6.294, 3.505, 16.75], [0.386, 6.08, 20.553], [5.85, 1.467, 24.585], [7.599, 3.967, 22.828], [5.846, 6.718, 24.593], [6.495, 0.691, 13.658], [10.107, 3.996, 13.619], [1.665, 2.295, 15.802], [7.678, 1.084, 15.896], [3.133, 3.688, 15.593], [4.251, 2.235, 15.534], [0.286, 5.32, 16.109], [6.398, 7.209, 15.427], [8.258, 9.465, 14.443], [0.427, 5.608, 14.322], [3.135, 0.128, 17.893], [7.145, 2.185, 18.701], [6.832, 4.392, 13.933], [8.279, 7.762, 15.337], [1.596, 0.76, 16.812], [3.551, 6.386, 13.337], [1.272, 1.858, 18.627], [4.503, 5.089, 15.154], [9.111, 8.29, 16.843], [5.379, 7.737, 17.332], [2.661, 0.12, 20.595], [5.957, 2.638, 21.008], [9.464, 3.178, 17.264], [6.422, 5.028, 15.709], [5.633, 5.786, 17.538], [5.336, 1.018, 17.153]]}, "structure_after_r2SCAN": {"cell_angstrom": [10.5, 10.5, 30.0], "elements": "Si Si O O O Si O Si Si O O Si O O Si O O O O O O Si O O Si Si Si Si O O O Si O O O O Si O Si O O O O O Si O O O Si O O Si O Si O O Si O O O Si O Si O O O O O Si O Si O Hf O Hf O O O O O O O O O Hf Hf Hf Hf O O O O O O O Hf Hf Hf O O O O O Hf Hf O O O O Hf O Hf O O O Hf O Hf Hf O Hf O O Hf O O O O Hf Hf Hf O Hf O O O O O Hf O Hf O O O O O O O Ta O O O O Ta O O O Ta Ta Pm O O O Ta O O O Ta O Pm", "tags": "11010011101110000100101101000010011000100000001101111100010111110011101111111111112121212122211211222122222122221212212212121221212111212111122211111111111111111111111111", "positions_angstrom": [[0.736, 6.362, 10.77], [5.777, 7.556, 9.683], [6.332, 1.3, 5.348], [3.929, 7.838, 15.794], [5.314, 8.679, 8.556], [4.929, 1.329, 6.202], [2.228, 4.582, 13.964], [8.539, 4.512, 10.578], [0.371, 9.493, 10.832], [9.841, 3.925, 7.075], [0.518, 2.132, 11.802], [5.924, 1.081, 12.101], [8.814, 3.177, 11.449], [1.359, 10.039, 5.595], [8.41, 9.022, 7.542], [3.289, 8.158, 5.775], [5.456, 6.79, 6.571], [0.603, 7.95, 10.316], [3.045, 9.826, 7.788], [9.927, 9.384, 7.113], [4.458, 6.688, 10.18], [8.284, 3.799, 7.537], [2.521, 1.637, 10.39], [5.715, 0.199, 19.606], [10.483, 0.13, 6.24], [7.943, 0.533, 14.245], [7.74, 1.018, 6.122], [6.879, 6.454, 7.266], [4.402, 2.863, 6.282], [0.426, 1.409, 7.11], [0.286, 0.323, 9.86], [3.821, 6.833, 6.554], [3.861, 0.31, 5.512], [4.748, 4.866, 12.171], [9.817, 5.558, 10.531], [8.003, 7.577, 6.937], [0.567, 2.962, 7.501], [3.082, 6.84, 8.032], [0.907, 1.809, 10.252], [7.867, 2.301, 7.109], [8.279, 9.181, 9.134], [9.19, 0.723, 5.369], [6.716, 6.516, 8.885], [3.444, 5.372, 5.928], [4.472, 10.071, 8.561], [1.948, 3.514, 6.927], [4.309, 0.715, 12.238], [4.085, 10.13, 10.098], [2.856, 9.693, 6.157], [9.073, 1.468, 13.52], [7.21, 5.096, 11.297], [3.399, 5.824, 9.223], [6.679, 8.209, 10.89], [6.186, 4.204, 12.23], [8.104, 3.951, 9.129], [0.556, 2.949, 9.119], [3.469, 4.04, 6.877], [9.475, 6.834, 13.894], [7.447, 10.14, 6.904], [6.911, 0.231, 11.063], [2.32, 8.271, 15.739], [1.84, 9.874, 11.618], [9.75, 2.68, 12.659], [1.229, 6.295, 12.303], [3.98, 4.497, 8.382], [5.157, 0.792, 7.735], [1.983, 5.622, 9.979], [6.082, 2.642, 11.749], [3.126, 0.348, 11.173], [7.414, 4.981, 6.841], [7.818, 9.414, 10.678], [9.298, 9.431, 11.439], [7.625, 6.377, 20.221], [7.934, 4.862, 18.708], [7.498, 1.107, 20.183], [6.129, 9.34, 16.825], [0.54, 9.698, 19.309], [2.18, 9.831, 15.231], [1.751, 7.237, 14.629], [7.476, 7.59, 18.577], [2.923, 4.29, 17.058], [9.462, 1.844, 20.489], [2.422, 9.44, 24.339], [10.317, 6.766, 18.539], [2.42, 2.756, 22.814], [8.935, 1.396, 17.293], [5.919, 8.005, 22.82], [9.614, 5.025, 17.49], [4.17, 6.602, 22.334], [9.244, 7.9, 20.619], [9.421, 9.436, 24.344], [7.67, 9.124, 22.527], [2.419, 1.38, 24.286], [9.321, 5.301, 20.826], [5.928, 7.668, 20.797], [4.172, 0.091, 23.911], [9.251, 8.552, 18.646], [6.184, 3.937, 18.587], [2.42, 6.63, 24.289], [0.67, 9.123, 22.524], [0.673, 6.602, 22.333], [4.229, 7.818, 18.56], [0.67, 3.873, 22.521], [5.92, 2.757, 22.814], [7.671, 0.089, 23.912], [2.418, 4.188, 24.34], [7.668, 6.604, 22.333], [2.7, 5.24, 20.005], [4.169, 1.352, 22.33], [7.671, 5.34, 23.913], [0.673, 1.352, 22.328], [9.42, 2.756, 22.814], [0.501, 4.382, 18.928], [5.922, 4.185, 24.343], [8.509, -0.042, 18.785], [4.17, 5.34, 23.915], [7.672, 1.352, 22.329], [2.461, 9.035, 18.966], [0.671, 5.339, 23.912], [9.421, 6.627, 24.287], [0.82, 1.028, 20.184], [4.171, 3.874, 22.526], [2.425, 7.759, 20.583], [9.42, 8.006, 22.818], [1.746, 8.261, 17.238], [4.173, 9.126, 22.522], [9.42, 1.376, 24.282], [5.724, 5.25, 20.043], [2.421, 8.006, 22.817], [4.258, 6.617, 20.283], [0.671, 0.091, 23.91], [8.225, 5.668, 15.968], [2.33, 3.636, 18.862], [4.355, 2.666, 18.651], [5.92, 9.434, 24.348], [10.437, 0.247, 16.612], [9.421, 4.186, 24.341], [2.361, 2.528, 20.652], [4.276, 1.356, 20.239], [6.332, 3.428, 16.535], [0.493, 6.0, 20.265], [5.921, 1.374, 24.281], [7.671, 3.874, 22.524], [5.918, 6.625, 24.289], [6.491, 0.761, 13.576], [10.12, 3.981, 13.55], [1.682, 2.286, 15.514], [7.718, 0.992, 15.791], [3.189, 3.614, 15.38], [4.276, 2.134, 15.42], [0.405, 5.374, 15.944], [6.432, 7.148, 15.2], [8.219, 9.425, 14.21], [0.477, 5.598, 14.146], [3.24, 0.098, 17.616], [7.268, 2.131, 18.433], [6.826, 4.292, 13.753], [8.318, 7.705, 15.078], [1.722, 0.723, 16.5], [3.566, 6.301, 13.261], [1.311, 1.788, 18.34], [4.55, 5.032, 14.947], [9.178, 8.253, 16.553], [5.404, 7.69, 17.024], [2.739, 0.03, 20.31], [6.027, 2.553, 20.702], [9.534, 3.154, 16.951], [6.469, 4.96, 15.516], [5.702, 5.733, 17.31], [5.467, 1.011, 17.001]]}, "notes_on_the_results": {"known_limit": "Where our DFT code holds a lanthanide's 4f shell in the core, it uses pslibrary's PAW files with an added f projector. That projector was set by agreement with VASP, so a repeat in VASP isn't wholly independent. "}, "run_times": ["melt and quench of 2 cells with the learned potential PET-MAD, 64 runs (170 atoms): 2,063 to 6,745 s each on 4 vCPUs (AMD EPYC, Intel Xeon).", "r²SCAN relaxation in our DFT code, 128 runs (170 atoms): 132 to 729 s each on 16 vCPUs (AMD EPYC, Intel Xeon).", "HSE06 single point in our DFT code, 4 runs (170 atoms): 686 to 1,830 s each on 16 vCPUs (AMD EPYC, Intel Xeon)."]}